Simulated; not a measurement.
{"formula": "ScCrO3", "space_group": "Pnma", "property": "core-level binding energy in X-ray photoemission", "of": {"line": "Sc 2p3/2"}, "method": {"name": "r²SCAN+U (U = 1 eV on Cr) without the valence electrons' spin–orbit coupling, with a core electron taken out of one atom in a supercell of 80 atoms, and the valence electrons relaxed (ΔSCF)", "program": "dft", "known_error": "We have set no line with a U against a measurement. Without one, r²SCAN's own energies in crystals with a gap were usually too high, by up to 1.3 eV for a 1s line and 3.8 for others."}, "notes": ["The spins were started in the crystal's antiferromagnetic order.", "Counted from the valence band's top, an energy tells as much of that top as of the atom's charge, and a spectrum that is counted from the Fermi level would lie higher.", "The energies are the calculation's own, with no measured line to set their scale. In the supercell, the DFT code's search for a lower state of the electrons was off. Satellites, vibrations and surfaces are left out.", "The remaining notes are on the crystal's structure and ground state.", "In our tests on oxides, the gap in r²SCAN with a U missed measured ones by 0.5 eV on average, and was about as often too wide as too narrow.", "r²SCAN+U can choose the wrong magnetic order, or give one to a crystal that really has none."], "structure": {"cell": {"a": 5.359, "b": 7.403, "c": 5.026}, "sites": [["Sc", "4c", 0.0718, 0.25, 0.4748], ["Cr", "4a", 0, 0, 0], ["O", "4c", 0.4395, 0.25, 0.6388], ["O", "8d", 0.1911, 0.5701, 0.6847]], "relaxed_in": "r²SCAN+U (U = 1 eV on Cr)", "starting_structure": "a calculated one from the Materials Project"}, "values": {"binding_energy_from_the_valence_band_top_eV": 401.88, "counted_from": "the valence band's top"}, "ground_state": {"method": "r²SCAN+U", "program": "dft", "energy_above_hull_meV_per_atom": 23, "magnetic_order": "antiferromagnetic"}, "notes_on_the_results": {"notes": ["The same calculation in plain r²SCAN gives 402.21 eV.", "The hole leaves the supercell charged. The DFT code adds 0.38 eV for its periodic images, with the electrons' permittivity of 5.8 to 6.1 that it gives in PBEsol+U."]}, "run_times": {"this_property": ["r²SCAN+U single point (20 atoms, 32 k-points, spin-polarised): 16 s on 4 vCPUs (AMD EPYC).", "PBEsol+U DFPT permittivity and Born charges with their ground state (20 atoms, 96 k-points, further k-points of its own for the field's response, spin-polarised): 54 s on 16 vCPUs (AMD EPYC).", "pydefect, image-charge correction: 2 s on 4 vCPUs (AMD EPYC).", "r²SCAN+U ΔSCF core-level binding energy from a ground state and a core-hole run (80 atoms, 8 k-points, spin-polarised): 2.8 min on 16 vCPUs (AMD EPYC).", "r²SCAN single point (20 atoms, 32 k-points, spin-polarised): 13 s on 4 vCPUs (AMD EPYC).", "r²SCAN ΔSCF core-level binding energy from a ground state and a core-hole run (80 atoms, 8 k-points, spin-polarised): 2.0 min on 16 vCPUs (AMD EPYC).", "Together these used 93 vCPU-minutes."]}}